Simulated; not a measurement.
{"formula": "Sr2Ag4GaSn3", "space_group": "P-4m2", "property": "Mössbauer parameters", "of": {"nucleus": "119Sn"}, "method": {"name": "r²SCAN", "program": "dft", "known_error": "In our tests its isomer shifts missed 27 measured ones by 0.12 mm/s on average, and its splittings were typically a quarter off, and too large for tin(II)."}, "notes": ["The parameters are for atoms at rest. Velocities are for the γ ray of 23.87 keV. The splitting has the sign of eQVzz, for the excited level's tabulated quadrupole moment Q of −132 mb (Stone, IAEA, INDC(NDS)-0833, 2021). A site's number counts its element's sites in the structure's order.", "The isomer shift is against CaSnO₃ or SnO₂, from the density at the nucleus by a straight line that is fitted to the measured shifts of 27 sites. How well it ranks similar crystals hasn't been tested.", "Spin–orbit coupling is left out, which can move the gradients at and beside Sn. In our tests it moved some heavy elements' by next to nothing, and Bi's in Bi₂Se₃ by over half."], "structure": {"cell": {"a": 4.585, "c": 11.677}, "sites": [["Sr", "2g", 0, 0.5, 0.2496], ["Ag", "1a", 0, 0, 0], ["Ag", "1b", 0.5, 0.5, 0], ["Ag", "2g", 0, 0.5, 0.6316], ["Ga", "1c", 0.5, 0.5, 0.5], ["Sn", "1d", 0, 0, 0.5], ["Sn", "2g", 0, 0.5, 0.8647]], "relaxed_in": "r²SCAN", "starting_structure": "a calculated one from the Alexandria database"}, "values": {"sites": {"Sn1": {"isomer_shift_mm_per_s": 2.07, "quadrupole_splitting_mm_per_s": 0.94, "Vzz_1e21_V_per_m2": -11.3, "asymmetry": 0, "Vzz_axis": "along c"}, "Sn2": {"isomer_shift_mm_per_s": 1.93, "quadrupole_splitting_mm_per_s": -0.2, "Vzz_1e21_V_per_m2": 2.39, "asymmetry": 0.17, "Vzz_axis": "along c (towards a neighbouring Ag)"}}, "mean_isomer_shift_mm_per_s": 1.98}, "ground_state": {"method": "r²SCAN", "program": "dft", "energy_above_hull_meV_per_atom": 40, "magnetic_order": "none"}, "notes_on_the_results": {"notes": ["At Sn2, a coarser mesh of k-points changes the quadrupole splitting by 0.04 mm/s.", "By Löwdin's projections, Sn1's valence shell holds 1.45 s and 2.87 p electrons, of which the p orbital along the axis of Vzz holds 1.11 electrons, and the two across it 0.88 each on average; Sn2's valence shell holds 1.47 s and 3.22 p electrons, of which the p orbital along the axis of Vzz holds 1.04 electrons, and the two across it 1.09 each on average. These counts move charge from anions to cations, so they compare only between sites with like neighbours, and to about 0.03 electron. In our tests such counts followed large changes of a gradient, but not always those of about 10%. In a few test crystals an s electron was worth about +3.6 mm/s of shift, and a p electron −0.4."]}, "run_times": {"this_property": ["r²SCAN single point with electric field gradients, 2 runs (10 atoms): 24 s (768 k-points) and 27 s (1,620 k-points) on 16 vCPUs (AMD EPYC).", "r²SCAN single point (10 atoms, 384 k-points): 47 s on 4 vCPUs (AMD EPYC).", "Together these used 17 vCPU-minutes."]}}